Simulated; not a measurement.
{"formula": "LiSrCoF6", "space_group": "P2_1/c", "property": "band gap and magnetic moments under pressure", "method": {"name": "r²SCAN+U (U = 2.3 eV on Co), from cells of slightly less and more volume with the shape and atoms relaxed, at 0 K", "program": "dft", "known_error": "In our tests of r²SCAN on nine mostly stiff crystals without moments, the gap's dE/d ln V was on average 1.0 eV from the measured one and its dE/dP 7 meV per GPa, though a soft crystal's error per GPa can be many times that, and those tests say nothing of a magnet's slopes."}, "notes": ["The remaining notes are on the crystal's structure and ground state.", "In our tests on five chlorides and bromides, the gap in r²SCAN with a U was up to 1.5 eV too narrow. We have tested no fluoride, whose gap may be several eV too narrow.", "r²SCAN+U can choose the wrong magnetic order, or give one to a crystal that really has none."], "caution": "The crystal's structure or ground state is in some doubt; see the notes after the results.", "values": {"gap_slope_with_pressure_meV_per_GPa": -20.8, "gap_slope_with_log_volume_eV": 1.18, "least_direct_gap_slope_with_log_volume_eV": 1.18, "log_moment_slope_with_log_volume": 0.01, "hydrostatic_bulk_modulus_GPa": 56.5}, "structure": {"cell": {"a": 5.317, "b": 8.605, "c": 10.236, "beta": 93.13}, "sites": [["Li", "4e", 0.2085, 0.0793, 0.2525], ["Sr", "4e", 0.2514, 0.7, 0.501], ["Co", "4e", 0.2934, 0.0825, 0.7415], ["F", "4e", 0.0228, 0.0443, 0.863], ["F", "4e", 0.1127, 0.2334, 0.6364], ["F", "4e", 0.1376, 0.5833, 0.1529], ["F", "4e", 0.3842, 0.2439, 0.3476], ["F", "4e", 0.4081, 0.5965, 0.8547], ["F", "4e", 0.5137, 0.5358, 0.3646]], "relaxed_in": "r²SCAN+U (U = 2.3 eV on Co)", "starting_structure": "a measured one from the Crystallography Open Database"}, "ground_state": {"method": "r²SCAN+U", "program": "dft", "energy_above_hull_meV_per_atom": 0, "band_gap_eV": 2.7, "magnetic_order": "antiferromagnetic", "kind_of_order_is_decided_in_this_method": false}, "notes_on_the_results": {"notes": ["With 2% less and more volume (steps of 0.02 in ln V), and the shape and atoms relaxed, in the same magnetic order, the pressure changes by +1.19 and −1.07 GPa, which is a bulk modulus of 56.5 GPa. Each 1% of volume changes a by 0.27%, b by 0.31% and c by 0.42%, and the angles too.", "The r²SCAN+U gap changes by −24 meV when squeezed and by +23 meV when stretched, so dE/d ln V is 1.18 eV and dE/dP is −20.8 meV per GPa.", "The gap stays direct, so the least direct gap has nearly the same slope.", "The integral of the spin density's size, which is 0.45 μB per atom, changes by −0.03% when squeezed and by +0.03% when stretched, so d ln m/d ln V is 0.01.", "The remaining notes are on the crystal's structure and ground state.", "The magnetic order is undecided, since the lowest states are too close to rank with confidence."]}, "run_times": {"this_property": ["r²SCAN+U relaxation in a fixed cell, 7 runs (72 atoms, 48 k-points, spin-polarised): from 91 s (1 step) to 6.2 min (6 steps) on 16 vCPUs (AMD EPYC), summing to 28 min.", "r²SCAN+U single point with band energies, 3 runs (72 atoms, 48 k-points, spin-polarised): from 2.1 min to 2.5 min (both of those: bands at 35 k-points) on 16 vCPUs (AMD EPYC), summing to 6.6 min.", "Together these used 9.2 vCPU-hours."]}}